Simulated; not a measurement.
{"material": "amorphous SiO₂/largely crystalline HfO₂ with an oxide layer of 50% Dy and 50% Ra, at 3.6×10¹⁴ cations/cm²", "family": "thinner and thicker dipole layers between amorphous silica and largely crystalline hafnia", "design": {"dopant": "Ra", "codopant": "Dy", "share": 50, "cations": 4}, "added_cations_1e14_per_cm2": {"Dy": 1.81, "Ra": 1.81}, "method": "Learned potentials made this structure. NEP89 quenched the two films, and PET-MAD relaxed them, and then, with every mass set to 25 u, melted the middle of the stack at 5000 K, held it at 3200 K for 4.5 ps, cooled it to 1400 K in 9 ps and then to 100 K, and relaxed it. r²SCAN in our DFT code at 500 eV (PAW, Γ point, dipole correction) then relaxed it for up to 12 steps, towards 0.12 eV/Å. Atoms tagged 0 stayed where the potentials put them, and those tagged 2 moved as one body. The undoped stacks' and crystalline oxides' values were calculated beforehand in our DFT code, with the same PAW files. A threshold shift is the vacuum step of a blank, which is the same stack with a layer of HfO₂, less this stack's. The learned potential is poor for open 4f shells, so it melted Y in place of Dy, and only the DFT relaxation tells the two apart. There Dy is trivalent, with its 4f electrons held in the core, so their levels are left out of the gap. The blank's layer has as many cations as this one. What HSE06 adds to the blank is taken from a blank with eight. No cell was tested for whether bonds still join the silica to the hafnia.", "check_against_measurements": "At this dose the method failed its check. With La, Al and Y, mean shifts from the blank were 0.165 V off, where predicting no shift gives 0.166, though the three came out in the measured order. From the stack with no layer, which wasn't the check's zero, they were 0.05 V off. The measured values were interpolated or scaled from other doses, and the other elements and quantities are unchecked at this one. Measured with Dy alone, in other stacks: about −0.25 V from a 1 nm cap, of which an unknown share reached the interface (Van Elshocht et al., Journal of Vacuum Science and Technology B 27, 209, 2009). No measured shift was compared for Ra.", "limits": "There is no silicon channel, gate metal or fixed charge, and the layer was put at the interface by hand. The potentials have no explicit long-range electrostatics. PET-MAD's energies favour large dipoles more than r²SCAN's do, so it probably exaggerates differences between layers. The slab's free faces can set its gap. The melt's height is fixed by an assumed volume for each oxide, which the added thickness mostly repeats.", "note": "This is one small glass. Its step scatters from glass to glass by 0.6 to 1.2 V, depending on the layer, so only the mean of many is a prediction. A state's shares are as our DFT code divides it among the atoms, and another division would give other shares.", "caution": "Some of these results are doubtful; see the notes after them.", "zero_of_the_shifts": "The blank only adds HfO₂ to HfO₂, which should shift nothing, yet its vacuum step lies 0.21 ± 0.05 V from that of the stack with no layer, for an unknown cause. So the zero of these shifts is unsure by about that much, and those from the blank were mostly more negative than the measured ones.", "threshold_shift_of_all_cells_V": {"mean": -0.518, "standard_error": 0.079, "cells": 128, "mean_from_the_stack_with_no_layer": -0.305}, "r2SCAN": {"vacuum_step_hafnia_less_silica_eV": -1.504, "slab_gap_eV": 4.357, "highest_filled_state_shares": {"Si": 0.0, "O": 0.95, "Hf": 0.04, "Ra": 0.0, "Dy": 0.0}, "lowest_empty_state_shares": {"Si": 0.0, "O": 0.42, "Hf": 0.58, "Ra": 0.0, "Dy": 0.0}, "threshold_shift_V": -0.712, "largest_force_left_eV_per_angstrom": 0.377, "dopants": {"Dy": {"effective_coordination_number": 4.66, "oxygen_bond_angstrom": 2.197, "share_of_its_oxygens_on_Si": 0.44, "share_of_its_oxygens_on_Hf": 0.67}, "Ra": {"effective_coordination_number": 7.41, "oxygen_bond_angstrom": 2.881, "share_of_its_oxygens_on_Si": 0.53, "share_of_its_oxygens_on_Hf": 0.6}}, "Si_O_Si_bridges": 44, "oxygens_on_one_Si": 8, "O_O_bonds": 0}, "structure_from_the_learned_potentials": {"cell_angstrom": [10.5, 10.5, 28.0], "elements": "Si O Si Si Si O O Si O O Si O O O O O Si O Si O O O O Si O Si Si O O O O Si O O O Si Si Si O O O Si Si Si Si O Si O O O O O O Si O O Si O O O O O O O O O Si O O Si O O Hf Hf O O O O Hf O Hf O O O O O O O Hf O O O O Hf Hf O O O Hf Hf O O Hf Hf O O O Hf O O O O O O O Hf Hf O Hf O O O O O O O O Hf O Hf O Hf Hf O O Hf O Hf O Hf O Hf Hf O O Ra Ra Dy O O Dy O O", "tags": "000101000001100001110101011000110100001110110110101011000011010011101011212221211122111211212222122122212211221122212211112211121211211221221111111111111", "positions_angstrom": [[4.517, 4.554, 6.162], [3.075, 4.313, 6.855], [4.161, 9.939, 6.179], [5.738, 8.247, 12.728], [8.043, 7.101, 6.245], [4.59, 0.767, 10.126], [4.951, 3.144, 5.506], [3.866, 0.668, 8.66], [1.1, 3.578, 8.522], [8.564, 9.489, 8.611], [5.426, 1.963, 6.522], [0.166, 0.132, 10.083], [0.476, 0.762, 12.74], [9.339, 2.092, 8.25], [1.422, 2.11, 6.415], [8.844, 5.83, 5.648], [1.598, 0.598, 6.995], [6.695, 8.591, 13.948], [5.279, 1.963, 11.008], [9.235, 8.682, 10.954], [9.036, 8.365, 6.307], [6.663, 2.599, 10.378], [6.899, 2.22, 7.088], [2.634, 3.233, 11.626], [2.257, 0.732, 8.474], [6.515, 6.8, 11.028], [9.408, 7.239, 11.66], [7.51, 6.721, 7.742], [4.508, 1.939, 7.876], [8.569, 0.456, 6.353], [2.471, 7.476, 11.559], [1.643, 6.086, 11.795], [5.689, 4.797, 7.269], [2.408, 10.131, 11.366], [2.621, 10.382, 5.96], [6.006, 6.187, 8.041], [9.541, 4.578, 6.364], [8.461, 1.982, 6.869], [8.066, 6.375, 11.315], [5.908, 6.155, 9.669], [0.162, 6.33, 11.158], [9.264, 9.726, 7.143], [6.646, 2.511, 13.529], [2.759, 8.886, 12.325], [1.624, 3.633, 6.969], [1.726, 2.13, 10.867], [1.137, 0.669, 11.278], [5.227, 0.574, 5.708], [4.291, 8.959, 12.821], [0.638, 4.596, 6.104], [1.663, 5.889, 13.426], [5.017, 7.252, 7.32], [1.867, 9.08, 13.692], [9.173, 10.007, 10.057], [9.304, 4.631, 7.997], [4.519, 5.859, 5.171], [5.155, 7.275, 5.694], [0.322, 10.137, 7.188], [5.61, 6.58, 12.41], [8.318, 0.691, 10.799], [6.736, 7.377, 5.31], [0.274, 8.641, 19.13], [4.384, 8.617, 5.273], [4.37, 9.854, 7.819], [2.234, 4.743, 11.163], [9.376, 3.268, 10.399], [8.156, 2.322, 10.99], [8.979, 3.137, 5.847], [6.402, 8.447, 11.198], [10.008, 3.449, 8.882], [5.704, 1.527, 12.554], [8.045, 2.574, 12.617], [3.641, 2.853, 21.309], [2.003, 4.43, 18.814], [8.884, 1.442, 20.824], [3.643, 1.481, 22.783], [1.893, 3.971, 21.007], [3.758, 0.458, 19.105], [0.142, 2.856, 21.304], [3.653, 3.127, 19.196], [5.249, 9.569, 18.604], [1.573, 6.04, 17.795], [5.389, 1.442, 20.823], [3.638, 6.74, 22.754], [0.119, 1.444, 15.557], [0.081, 3.567, 19.176], [9.149, 8.883, 17.06], [1.896, 9.227, 20.995], [5.408, 4.454, 18.857], [8.493, 0.963, 17.587], [7.141, 4.301, 22.827], [7.091, 1.83, 14.963], [3.638, 4.298, 22.829], [0.144, 8.111, 21.275], [5.389, 5.449, 22.393], [8.89, 3.968, 21.012], [4.04, 5.943, 15.758], [3.647, 9.537, 22.813], [8.894, 0.186, 22.401], [0.887, 7.391, 14.43], [5.389, 3.969, 21.017], [0.143, 4.301, 22.822], [7.144, 8.107, 21.279], [3.718, 1.815, 17.451], [0.14, 6.741, 22.747], [5.387, 6.696, 20.801], [3.405, 8.459, 19.048], [8.655, 4.539, 18.854], [5.398, 9.225, 20.998], [1.893, 6.7, 20.797], [0.22, 0.681, 18.736], [5.916, 3.883, 13.866], [7.138, 1.483, 22.784], [0.145, 9.538, 22.813], [0.143, 1.482, 22.774], [8.997, 9.875, 18.721], [3.645, 8.108, 21.277], [7.138, 6.741, 22.756], [7.023, 2.181, 16.988], [1.794, 7.989, 16.23], [2.557, 2.993, 13.227], [9.762, 7.658, 13.188], [8.885, 6.697, 20.798], [7.148, 9.538, 22.818], [6.92, 5.58, 18.416], [3.824, 5.618, 18.623], [5.101, 8.269, 17.127], [1.893, 5.449, 22.386], [5.627, 0.752, 17.442], [7.138, 2.854, 21.31], [9.424, 6.138, 18.209], [3.412, 7.072, 17.208], [8.891, 5.448, 22.388], [2.326, 0.327, 17.039], [7.146, 9.073, 19.155], [5.396, 0.186, 22.402], [1.897, 1.444, 20.822], [10.413, 2.134, 17.359], [8.893, 9.226, 20.996], [1.896, 0.187, 22.399], [3.643, 2.078, 15.461], [1.975, 10.13, 18.911], [0.084, 7.412, 17.391], [1.852, 3.063, 17.356], [5.332, 3.422, 17.106], [7.144, 6.824, 15.923], [8.784, 10.332, 14.022], [3.952, 4.078, 14.651], [8.78, 3.463, 17.125], [9.975, 6.751, 15.602], [1.934, 1.012, 14.536], [7.071, 3.063, 19.17], [4.179, 3.132, 11.122]]}, "structure_after_r2SCAN": {"cell_angstrom": [10.5, 10.5, 28.0], "elements": "Si O Si Si Si O O Si O O Si O O O O O Si O Si O O O O Si O Si Si O O O O Si O O O Si Si Si O O O Si Si Si Si O Si O O O O O O Si O O Si O O O O O O O O O Si O O Si O O Hf Hf O O O O Hf O Hf O O O O O O O Hf O O O O Hf Hf O O O Hf Hf O O Hf Hf O O O Hf O O O O O O O Hf Hf O Hf O O O O O O O O Hf O Hf O Hf Hf O O Hf O Hf O Hf O Hf Hf O O Ra Ra Dy O O Dy O O", "tags": "000101000001100001110101011000110100001110110110101011000011010011101011212221211122111211212222122122212211221122212211112211121211211221221111111111111", "positions_angstrom": [[4.517, 4.554, 6.162], [3.075, 4.313, 6.855], [4.161, 9.939, 6.179], [5.476, 7.975, 12.815], [8.043, 7.101, 6.245], [4.56, 0.739, 10.125], [4.951, 3.144, 5.506], [3.866, 0.668, 8.66], [1.1, 3.578, 8.522], [8.564, 9.489, 8.611], [5.426, 1.963, 6.522], [0.178, 0.007, 10.023], [0.229, 0.671, 12.609], [9.339, 2.092, 8.25], [1.422, 2.11, 6.415], [8.844, 5.83, 5.648], [1.598, 0.598, 6.995], [6.366, 8.225, 14.088], [5.202, 2.014, 10.925], [9.076, 8.67, 10.966], [9.036, 8.365, 6.307], [6.637, 2.582, 10.35], [6.899, 2.22, 7.088], [2.571, 3.239, 11.47], [2.257, 0.732, 8.474], [6.367, 6.725, 11.037], [9.263, 7.171, 11.554], [7.51, 6.721, 7.742], [4.508, 1.939, 7.876], [8.569, 0.456, 6.353], [2.322, 7.394, 11.414], [1.463, 6.022, 11.611], [5.689, 4.797, 7.269], [2.315, 10.058, 11.508], [2.621, 10.382, 5.96], [6.006, 6.187, 8.041], [9.541, 4.578, 6.364], [8.461, 1.982, 6.869], [7.925, 6.311, 11.234], [5.807, 6.152, 9.641], [0.002, 6.33, 10.944], [9.264, 9.726, 7.143], [6.54, 2.369, 13.54], [2.549, 8.703, 12.344], [1.624, 3.633, 6.969], [1.679, 2.045, 10.807], [1.074, 0.609, 11.253], [5.227, 0.574, 5.708], [4.044, 8.688, 12.919], [0.638, 4.596, 6.104], [1.362, 5.792, 13.216], [5.017, 7.252, 7.32], [1.579, 8.757, 13.679], [9.157, 9.987, 10.045], [9.304, 4.631, 7.997], [4.519, 5.859, 5.171], [5.155, 7.275, 5.694], [0.322, 10.137, 7.188], [5.435, 6.352, 12.348], [8.316, 0.686, 10.769], [6.736, 7.377, 5.31], [-0.42, 7.564, 18.941], [4.384, 8.617, 5.273], [4.37, 9.854, 7.819], [2.052, 4.697, 10.947], [9.337, 3.259, 10.4], [8.118, 2.307, 10.995], [8.979, 3.137, 5.847], [6.226, 8.35, 11.353], [10.008, 3.449, 8.882], [5.508, 1.598, 12.488], [7.93, 2.483, 12.631], [2.955, 1.842, 21.112], [1.33, 3.429, 18.613], [8.198, 0.431, 20.627], [2.957, 0.47, 22.586], [1.208, 2.96, 20.81], [2.95, -0.588, 18.777], [-0.544, 1.846, 21.107], [2.994, 2.136, 18.996], [4.606, 8.654, 18.466], [0.935, 5.033, 17.547], [4.703, 0.432, 20.626], [2.953, 5.73, 22.557], [-0.592, 0.594, 15.406], [-0.592, 2.606, 19.0], [8.509, 7.874, 16.883], [1.21, 8.217, 20.798], [4.745, 3.511, 18.72], [7.842, 0.003, 17.452], [6.455, 3.29, 22.63], [6.689, 1.36, 14.828], [2.952, 3.288, 22.632], [-0.542, 7.1, 21.078], [4.703, 4.438, 22.196], [8.204, 2.957, 20.815], [3.455, 5.162, 15.648], [2.961, 8.526, 22.616], [8.208, -0.824, 22.204], [0.529, 7.038, 14.39], [4.703, 2.958, 20.82], [-0.543, 3.29, 22.625], [6.458, 7.097, 21.082], [3.096, 0.875, 17.26], [-0.546, 5.73, 22.55], [4.701, 5.685, 20.604], [2.806, 7.43, 18.925], [7.962, 3.609, 18.706], [4.712, 8.215, 20.801], [1.207, 5.69, 20.6], [-0.36, -0.412, 18.446], [5.902, 3.72, 14.09], [6.452, 0.472, 22.588], [-0.541, 8.528, 22.616], [-0.543, 0.471, 22.577], [8.352, 8.86, 18.527], [2.959, 7.098, 21.08], [6.452, 5.73, 22.559], [6.419, 1.282, 16.861], [1.234, 7.419, 16.514], [2.55, 3.06, 13.05], [9.551, 7.497, 13.115], [8.199, 5.686, 20.601], [6.462, 8.527, 22.621], [6.24, 4.663, 18.376], [3.134, 4.631, 18.524], [4.456, 7.386, 17.005], [1.207, 4.438, 22.189], [4.988, -0.143, 17.312], [6.452, 1.844, 21.113], [8.643, 5.093, 17.758], [2.816, 6.128, 17.182], [8.205, 4.438, 22.191], [1.69, -0.493, 16.637], [6.492, 8.119, 18.988], [4.71, -0.824, 22.205], [1.211, 0.434, 20.625], [9.729, 1.167, 17.23], [8.208, 8.215, 20.799], [1.211, -0.824, 22.202], [3.133, 1.281, 15.286], [1.299, 8.917, 18.288], [-0.587, 6.365, 17.198], [1.18, 2.099, 17.156], [4.716, 2.543, 16.933], [6.57, 6.072, 15.696], [8.295, 9.998, 13.584], [3.836, 3.289, 14.73], [8.123, 2.509, 17.022], [9.701, 5.971, 15.28], [1.344, 0.386, 14.504], [6.399, 2.101, 18.98], [4.097, 3.18, 10.875]]}, "notes_on_the_results": {"known_limit": "Where our DFT code holds a lanthanide's 4f shell in the core, it uses pslibrary's PAW files with an added f projector. That projector was set by agreement with VASP, so a repeat in VASP isn't wholly independent. "}, "run_times": ["melt and quench of 2 cells with the learned potential PET-MAD, 64 runs (153 atoms): 2,595 to 5,361 s each on 4 vCPUs (AMD EPYC, Intel Xeon).", "r²SCAN relaxation in our DFT code, 128 runs (153 atoms): 208 to 2,687 s each on 16 vCPUs (AMD EPYC, Intel Xeon).", "HSE06 single point in our DFT code, 4 runs (153 atoms): 413 to 945 s each on 16 vCPUs (AMD EPYC, Intel Xeon)."]}